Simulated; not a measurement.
{"material": "Hf2Rh", "space_group": "Fd-3m (227)", "method": "Plane-wave PAW DFT in our DFT code, on a perfect, fully ordered crystal, which may really be disordered, or stable only at another pressure or temperature. The main method, r²SCAN, relaxed it at 0 K within its space group, and searched its primitive cell for a lower electronic or magnetic state. Its Fermi surface is in r²SCAN, PBEsol, LAK (the meta-GGA of Lebeda, Aschebrock and Kümmel), HSE06 and r²SCAN with spin–orbit coupling, all from that structure and any moments, with no further search. Spin–orbit coupling is left out unless it's named. The interpolated bands were cut into sheets at a row of energies, for a thermal mean at 295 K, and Chambers's formula was summed over the electrons' semiclassical orbits on them, without magnetic breakdown. Except in any section on phonons, the scattering isn't calculated. Every state is assumed to have either the same mean free path λ or the same relaxation time, whose size then cancels from the weak-field Hall coefficient. In r²SCAN, PBEsol, LAK, HSE06 and r²SCAN with spin–orbit coupling the sheets are the program's coarser ones, since the run with the usual ones failed. The Hall tensors for assumed scattering in r²SCAN, PBEsol, LAK, HSE06 and r²SCAN with spin–orbit coupling, at 295 K, and any bands' parts of them, come instead from further runs, in which our own code summed the weak-field limit of Chambers's formula over the sheets' triangles, with no orbits. Those sheets were cut at the usual accuracy. In PBEsol that sum took a denser row of energies, since its terms change sharply with energy.", "definitions": "The Hall tensor R is that of E = (R B) × J, and is negative for electrons. Its mean is a third of its trace. The Hall density is 1/|eR|, from that mean, and counts the carriers only for a single round pocket. ρλ is the resistivity times an equal path, and its mean is that of the mean conductivity. The Hall mobility is the size of the mean R over the mean resistivity, so in an anisotropic metal it mixes directions. It's left out where the anisotropy is extreme, or puts it above the mobility for every choice of axes. The ballistic conductance is per area of the named plane. x lies along a, y in the plane of a and b, and z at right angles to both.", "tests": "Our tests, as shares of a Hall tensor's largest component (or of 0.5e-10 m³/C, if that is more), for assumed scattering: in the main method, finer meshes and sheets moved about 4,000 metals' tensors at 0 K by a median 0.3%, about one in 100 by over 10%, and the worst by 56%. Our own sum over the triangles stands in for the orbits where the usual sheets failed, where ρλ differs over tenfold between directions, or where the tensors at 0 and 295 K lie very far apart. In PBEsol, VASP with BoltzTraP2 repeated 131 cells of up to 8 atoms within a median 2.5% for equal paths and 5% for equal times, though a tenth were over about 20% off, and the worst 73%. The finer settings moved the mean transverse magnetoresistance at 100 T nm by a median 0.3% of itself and up to 20%, where it's over 0.001%. HSE06's k-mesh is twice as coarse as the others', and neither it nor the phonons' meshes were tested.", "lab_check": "Our Hall coefficients missed their lab check, which was fixed beforehand for equal paths. In 15 nonmagnetic compounds at room temperature, two of them silicides and none an aluminide, the main method's differed from the measured ones by a median 59%, with one sign wrong, and 5 of 14 elements' signs were wrong too. For equal times the compounds' differed by 57%, with no sign wrong. With the phonons' own scattering they differed by 39%, with no sign wrong, in the 14 that gave a value. Most of the measurements are of films or were read off figures, and three doubtful ones were left out. Other studies of three of our worst misses, which we looked for only afterwards, differ from those used by up to tenfold and lie nearer to ours, so these figures may overstate our errors up to twofold.", "series": ["The Hf–Rh system: Hall coefficients", "Crystals in Fd-3m with 4+12 Hf and 8 X in the primitive cell: Hall coefficients"], "doubts": ["Some of these results are doubtful; see the notes after them."], "with_the_phonons'_scattering": "Its phonons weren't calculated, so its stability is unchecked too.", "Hall_coefficient_at_295_K_for_assumed_scattering_1e-10_m3_C": {"r²SCAN": {"equal_mean_free_paths": -0.44, "equal_relaxation_times": 0.674}, "PBEsol": {"equal_mean_free_paths": -0.147, "equal_relaxation_times": 0.678}, "LAK": {"equal_mean_free_paths": 0.285, "equal_relaxation_times": 1.7}, "HSE06": {"equal_mean_free_paths": -0.247, "equal_relaxation_times": 1.11}, "r²SCAN with spin–orbit coupling": {"equal_mean_free_paths": 1.3, "equal_relaxation_times": 3.6}}, "its_mean_for_equal_paths": {"sign": "The methods disagree on its sign.", "range_across_methods_1e-10_m3_C": 1.74, "as_percent_of_their_mean_size": 360.0, "equal_times_give_the_opposite_sign_in": ["r²SCAN", "PBEsol", "HSE06"]}, "from_that_mean": {"LAK": {"sign": "as of holes", "Hall_density_1e22_per_cm3": 21.9, "Hall_density_per_atom": 4.25, "Hall_mobility_for_each_nm_of_path_cm2_V_s": 0.128}, "r²SCAN with spin–orbit coupling": {"sign": "as of holes", "Hall_density_1e22_per_cm3": 4.78, "Hall_density_per_atom": 0.928, "Hall_mobility_for_each_nm_of_path_cm2_V_s": 0.542}}, "by_band_in_r²SCAN_for_equal_paths": {"about": "The bands near the Fermi level, upwards in energy, but for those with next to no part. Two that a screw axis sticks together on a face of the zone count as one.", "bands": [{"percent_of_the_conductivity": 13.7, "part_of_the_mean_Hall_coefficient_1e-10_m3_C": 1.74}, {"percent_of_the_conductivity": 16.0, "part_of_the_mean_Hall_coefficient_1e-10_m3_C": 1.89}, {"percent_of_the_conductivity": 18.3, "part_of_the_mean_Hall_coefficient_1e-10_m3_C": 1.97}, {"percent_of_the_conductivity": 36.3, "part_of_the_mean_Hall_coefficient_1e-10_m3_C": -2.19}, {"percent_of_the_conductivity": 15.5, "part_of_the_mean_Hall_coefficient_1e-10_m3_C": -3.81}, {"percent_of_the_conductivity": 0.2, "part_of_the_mean_Hall_coefficient_1e-10_m3_C": -0.023}, {"percent_of_the_conductivity": 0.0, "part_of_the_mean_Hall_coefficient_1e-10_m3_C": -0.012}]}, "magnetoresistance": {"about": "The rise of the resistivity in a field, in % and to no finer than 0.001, for equal paths. It depends only on the field times the path. A mean is over fields and currents along x, y and z. These values have no lab check.", "transverse_mean": {"r²SCAN": {"100 T nm": 2.8, "1000 T nm": 48.0}, "PBEsol": {"100 T nm": 3.0, "1000 T nm": 52.0}, "LAK": {"100 T nm": 2.5, "1000 T nm": 45.0}, "HSE06": {"100 T nm": 2.4, "1000 T nm": 45.0}, "r²SCAN with spin–orbit coupling": {"100 T nm": 2.2, "1000 T nm": 43.0}}, "longitudinal_mean": {"r²SCAN": {"100 T nm": 0.62, "1000 T nm": 7.5}, "PBEsol": {"100 T nm": 0.89, "1000 T nm": 11.0}, "LAK": {"100 T nm": 0.58, "1000 T nm": 6.8}, "HSE06": {"100 T nm": 0.46, "1000 T nm": 5.2}, "r²SCAN with spin–orbit coupling": {"100 T nm": 0.45, "1000 T nm": 6.1}}}, "Fermi_surface": {"r²SCAN": {"rho_lambda_1e-16_ohm_m2": 22.5, "mean_speed_1e5_m_s": 2.33, "ballistic_conductance_1e15_S_m2": {"(001)": 0.306, "(110)": 0.336, "(111)": 0.349}}, "PBEsol": {"rho_lambda_1e-16_ohm_m2": 21.8, "mean_speed_1e5_m_s": 2.12, "ballistic_conductance_1e15_S_m2": {"(001)": 0.318, "(110)": 0.347, "(111)": 0.361}}, "LAK": {"rho_lambda_1e-16_ohm_m2": 22.3, "mean_speed_1e5_m_s": 2.38, "ballistic_conductance_1e15_S_m2": {"(001)": 0.316, "(110)": 0.339, "(111)": 0.346}}, "HSE06": {"rho_lambda_1e-16_ohm_m2": 22.5, "mean_speed_1e5_m_s": 2.89, "ballistic_conductance_1e15_S_m2": {"(001)": 0.311, "(110)": 0.336, "(111)": 0.344}}, "r²SCAN with spin–orbit coupling": {"rho_lambda_1e-16_ohm_m2": 24.1, "mean_speed_1e5_m_s": 2.05, "ballistic_conductance_1e15_S_m2": {"(001)": 0.283, "(110)": 0.313, "(111)": 0.328}}}, "at_0_K": {"Hall_coefficient_1e-10_m3_C": {"r²SCAN": {"equal_mean_free_paths": -1.24, "equal_relaxation_times": -0.145}}, "largest_change_of_a_component_with_finer_meshes_and_sheets_in_r²SCAN": {"equal_mean_free_paths": {"1e-10_m3_C": 0.066, "percent_of_the_largest_component": 5.4}, "equal_relaxation_times": {"1e-10_m3_C": 0.021, "percent_of_the_largest_component": 14.0}}}, "copper_calculated_likewise": {"Hall_coefficient_at_295_K_1e-10_m3_C": {"with_the_phonons'_scattering": {"r²SCAN": -0.399, "PBEsol": -0.389, "RPBE": -0.477}, "equal_mean_free_paths": {"r²SCAN": -0.357, "PBEsol": -0.358, "LAK": -0.35, "HSE06": -0.375}, "equal_relaxation_times": {"r²SCAN": -0.452, "PBEsol": -0.453, "LAK": -0.444, "HSE06": -0.472}}, "transverse_magnetoresistance_at_100_T_nm_percent": {"r²SCAN": 0.027, "PBEsol": 0.027, "LAK": 0.027, "HSE06": 0.028}}, "structure_in_r²SCAN": {"conventional_cell": {"lengths_A": [12.3046, 12.3046, 12.3046], "angles_deg": [90.0, 90.0, 90.0]}, "primitive_vectors_A": [[0.0, 6.1523, 6.1523], [6.1523, 0.0, 6.1523], [6.1523, 6.1523, 0.0]], "fractional_sites": [["Hf", 0.625, 0.625, 0.625], ["Hf", 0.625, 0.625, 0.125], ["Hf", 0.625, 0.125, 0.625], ["Hf", 0.125, 0.625, 0.625], ["Hf", 0.4361, 0.0639, 0.0639], ["Hf", 0.0639, 0.4361, 0.4361], ["Hf", 0.0639, 0.4361, 0.0639], ["Hf", 0.4361, 0.0639, 0.4361], ["Hf", 0.0639, 0.0639, 0.4361], ["Hf", 0.4361, 0.4361, 0.0639], ["Hf", 0.8139, 0.1861, 0.8139], ["Hf", 0.1861, 0.8139, 0.1861], ["Hf", 0.1861, 0.8139, 0.8139], ["Hf", 0.8139, 0.1861, 0.1861], ["Hf", 0.1861, 0.1861, 0.8139], ["Hf", 0.8139, 0.8139, 0.1861], ["Rh", 0.8467, 0.8467, 0.8467], ["Rh", 0.8467, 0.8467, 0.4598], ["Rh", 0.8467, 0.4598, 0.8467], ["Rh", 0.4598, 0.8467, 0.8467], ["Rh", 0.4033, 0.4033, 0.7902], ["Rh", 0.4033, 0.4033, 0.4033], ["Rh", 0.4033, 0.7902, 0.4033], ["Rh", 0.7902, 0.4033, 0.4033]]}, "notes_on_the_results": {"doubts": ["In HSE06 the program warned of a possible lower state, with a gap or unpaired spins, though true metals can get that warning too. None was searched for.", "The mean Hall coefficient's sign depends on the scattering: r²SCAN's for equal paths is the opposite of that for equal times, and so may be wrong.", "At 0 K, finer settings move r²SCAN's Hall tensor for equal paths by over 5% of its largest component.", "In r²SCAN its bands' parts of the mean Hall coefficient for equal paths nearly cancel, so unequal scattering could change even its sign.", "In r²SCAN the Hall tensor's terms change sharply with energy, which our row of energies may not resolve, so at 295 K it may be 10% off or more."]}, "run_times": ["r²SCAN relaxation of the crystal, with a search for lower electronic states, in our DFT code (24 atoms): 182 s on 32 vCPUs (AMD EPYC).", "r²SCAN Fermi sheets at 295 K, with their orbits in a magnetic field, in our DFT code, in which at least one calculation stopped for want of memory: 91 s on 16 vCPUs (AMD EPYC).", "r²SCAN Fermi sheets at 295 K, with their orbits in a magnetic field, in our DFT code (24 atoms): 131 s on 16 vCPUs (AMD EPYC).", "r²SCAN Fermi sheets at 0 K, with their orbits in a magnetic field, in our DFT code, 2 runs (24 atoms): 74 to 81 s each on 16 vCPUs (AMD EPYC, Intel Xeon).", "PBEsol Fermi sheets at 295 K, with their orbits in a magnetic field, in our DFT code, in which at least one calculation stopped for want of memory: 111 s on 16 vCPUs (AMD EPYC).", "PBEsol Fermi sheets at 295 K, with their orbits in a magnetic field, in our DFT code (24 atoms): 75 s on 16 vCPUs (AMD EPYC).", "LAK Fermi sheets at 295 K, with their orbits in a magnetic field, in our DFT code, in which at least one calculation stopped for want of memory: 387 s on 16 vCPUs (Intel Xeon).", "LAK Fermi sheets at 295 K, with their orbits in a magnetic field, in our DFT code (24 atoms): 74 s on 16 vCPUs (Intel Xeon).", "HSE06 Fermi sheets at 295 K, with their orbits in a magnetic field, in our DFT code, in which at least one calculation stopped for want of memory: 704 s on 16 vCPUs (Intel Xeon).", "HSE06 Fermi sheets at 295 K, with their orbits in a magnetic field, in our DFT code (24 atoms): 161 s on 16 vCPUs (AMD EPYC).", "r²SCAN with spin–orbit coupling Fermi sheets at 295 K, with their orbits in a magnetic field, in our DFT code, in which at least one calculation stopped for want of memory: 311 s on 16 vCPUs (AMD EPYC).", "r²SCAN with spin–orbit coupling Fermi sheets at 295 K, with their orbits in a magnetic field, in our DFT code (24 atoms): 114 s on 16 vCPUs (AMD EPYC).", "r²SCAN Fermi sheets at 295 K, for the sum over their triangles, in our DFT code (24 atoms): 953 s on 16 vCPUs (Intel Xeon).", "PBEsol Fermi sheets at 295 K, for the sum over their triangles, in our DFT code, in which at least one calculation stopped for want of memory, 2 runs: 130 to 218 s each on 16 vCPUs (Intel Xeon).", "PBEsol Fermi sheets at 295 K, for the sum over their triangles, in our DFT code, 2 runs (24 atoms): 604 to 805 s each on 32 vCPUs (AMD EPYC).", "LAK Fermi sheets at 295 K, for the sum over their triangles, in our DFT code (24 atoms): 416 s on 16 vCPUs (AMD EPYC).", "HSE06 Fermi sheets at 295 K, for the sum over their triangles, in our DFT code (24 atoms): 2,540 s on 16 vCPUs (AMD EPYC 9755).", "r²SCAN with spin–orbit coupling Fermi sheets at 295 K, for the sum over their triangles, in our DFT code, in which at least one calculation stopped for want of memory: 330 s on 16 vCPUs (Intel Xeon).", "r²SCAN with spin–orbit coupling Fermi sheets at 295 K, for the sum over their triangles, in our DFT code (24 atoms): 1,186 s on 32 vCPUs (Intel Xeon)."]}